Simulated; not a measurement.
{"material": "amorphous SiO₂/largely crystalline HfO₂ with an oxide layer of La, at 3.6×10¹⁴ cations/cm²", "family": "thinner and thicker dipole layers between amorphous silica and largely crystalline hafnia", "design": {"dopant": "La", "codopant": null, "share": 50, "cations": 4}, "added_cations_1e14_per_cm2": {"La": 3.63}, "method": "Learned potentials made this structure. NEP89 quenched the two films, and PET-MAD relaxed them, and then, with every mass set to 25 u, melted the middle of the stack at 5000 K, held it at 3200 K for 4.5 ps, cooled it to 1400 K in 9 ps and then to 100 K, and relaxed it. r²SCAN at 500 eV (PAW, Γ point, dipole correction) then relaxed it for up to 12 steps, towards 0.12 eV/Å. Atoms tagged 0 stayed where the potentials put them, and those tagged 2 moved as one body. The undoped stacks' and crystalline oxides' values were calculated beforehand in the DFT code, with the same PAW files. A threshold shift is the vacuum step of a blank, which is the same stack with a layer of HfO₂, less this stack's. The blank's layer has as many cations as this one. What HSE06 adds to the blank is taken from a blank with eight. No cell was tested for whether bonds still join the silica to the hafnia.", "check_against_measurements": "At this dose the method failed its check. With La, Al and Y, mean shifts from the blank were 0.165 V off, where predicting no shift gives 0.166, though the three came out in the measured order. From the stack with no layer, which wasn't the check's zero, they were 0.05 V off. The measured values were interpolated or scaled from other doses, and the other elements and quantities are unchecked at this one. Measured with La alone, in other stacks: −55 mV for each 10¹⁴/cm² (Suarez-Segovia et al., IEEE Electron Device Letters), and −0.35 V from a cap of unknown dose (Sato et al., VLSI Symposium 2008).", "limits": "There is no silicon channel, gate metal or fixed charge, and the layer was put at the interface by hand. The potentials have no explicit long-range electrostatics. PET-MAD's energies favour large dipoles more than r²SCAN's do, so it probably exaggerates differences between layers. The slab's free faces can set its gap. The melt's height is fixed by an assumed volume for each oxide, which the added thickness mostly repeats.", "note": "This is one small glass. Its step scatters from glass to glass by 0.6 to 1.2 V, depending on the layer, so only the mean of many is a prediction. A state's shares are as the DFT code divides it among the atoms, and another division would give other shares.", "zero_of_the_shifts": "The blank only adds HfO₂ to HfO₂, which should shift nothing, yet its vacuum step lies 0.21 ± 0.05 V from that of the stack with no layer, for an unknown cause. So the zero of these shifts is unsure by about that much, and those from the blank were mostly more negative than the measured ones.", "threshold_shift_of_all_cells_V": {"mean": -0.358, "standard_error": 0.069, "cells": 128, "mean_from_the_stack_with_no_layer": -0.145}, "r2SCAN": {"vacuum_step_hafnia_less_silica_eV": -0.777, "slab_gap_eV": 4.466, "highest_filled_state_shares": {"O": 0.95, "Si": 0.0, "Hf": 0.05, "La": 0.0}, "lowest_empty_state_shares": {"O": 0.34, "Si": 0.02, "Hf": 0.13, "La": 0.5}, "threshold_shift_V": -0.651, "largest_force_left_eV_per_angstrom": 0.099, "dopants": {"La": {"effective_coordination_number": 4.57, "oxygen_bond_angstrom": 2.378, "share_of_its_oxygens_on_Si": 0.67, "share_of_its_oxygens_on_Hf": 0.5}}, "Si_O_Si_bridges": 43, "oxygens_on_one_Si": 10, "O_O_bonds": 0}, "structure_from_the_learned_potentials": {"cell_angstrom": [10.5, 10.5, 28.0], "elements": "O O O O O Si Si O O O O O O O Si O O Si O O O Si Si Si Si O O Si O O O Si O Si O O O O O O O Si O O O Si O Si O O Si Si O O Si O Si O O Si Si O O O Si O Si O O Si O Si O O O O Hf Hf O Hf Hf O O O O O O O O Hf O O Hf Hf O Hf O Hf Hf O O O Hf O Hf Hf O Hf O Hf O O O O Hf O Hf Hf O Hf O Hf O Hf O O O O O O O O O O O O O O O Hf Hf Hf O O O O La La O O La O O La", "tags": "0001000011000001111000010111010011111001001001101011111011010011100111102112122122111112222121222111112112221121221212221112111222121122212121121111111111", "positions_angstrom": [[8.595, 2.858, 5.27], [7.49, 2.323, 7.581], [4.572, 2.184, 7.865], [2.517, 7.932, 13.862], [8.938, 7.068, 8.522], [7.246, 3.088, 6.172], [4.482, 1.883, 6.276], [7.182, 4.684, 6.454], [6.705, 1.378, 12.042], [3.637, 1.298, 9.823], [0.291, 10.341, 7.935], [3.583, 8.041, 5.818], [9.866, 8.601, 6.229], [5.073, 6.066, 6.383], [10.054, 2.414, 5.873], [10.036, 4.304, 11.733], [5.681, 2.891, 10.195], [4.297, 2.763, 9.351], [5.067, 3.418, 12.761], [5.875, 2.416, 5.592], [7.478, 7.368, 6.42], [3.532, 6.531, 6.422], [8.811, 2.454, 8.503], [5.509, 8.415, 11.136], [6.568, 6.095, 6.957], [8.756, 3.734, 9.468], [1.968, 10.269, 10.406], [1.182, 4.163, 11.387], [2.935, 6.519, 7.943], [7.528, 3.77, 11.879], [10.207, 0.818, 5.535], [3.209, 9.513, 6.406], [1.421, 2.612, 10.865], [9.939, 9.592, 11.855], [3.612, 4.254, 9.519], [0.182, 0.552, 11.972], [9.01, 1.146, 9.434], [2.65, 5.409, 5.609], [6.499, 6.269, 8.578], [5.914, 9.422, 12.424], [4.184, 0.282, 6.031], [2.167, 3.931, 6.15], [1.356, 5.302, 10.14], [8.343, 9.506, 8.047], [10.048, 2.59, 7.483], [7.647, 6.887, 9.559], [1.77, 4.493, 12.834], [9.527, 10.202, 8.945], [8.233, 5.961, 10.732], [0.786, 3.398, 5.446], [6.163, 2.885, 11.743], [1.72, 1.07, 11.438], [8.47, 9.884, 12.453], [4.509, 9.288, 10.19], [0.977, 8.079, 14.261], [2.064, 4.099, 7.784], [3.341, 10.168, 9.5], [9.819, 9.277, 10.264], [1.741, 9.798, 5.811], [8.628, 4.414, 10.915], [8.673, 8.107, 7.253], [3.147, 9.31, 8.008], [0.118, 8.493, 12.854], [4.872, 7.221, 11.959], [7.532, 1.607, 15.163], [3.262, 2.797, 5.745], [2.335, 5.307, 8.855], [6.895, 8.127, 10.3], [6.964, 0.232, 14.411], [7.042, 0.022, 12.79], [0.495, 6.686, 15.006], [0.245, 10.005, 6.345], [3.948, 2.777, 22.663], [2.524, 2.793, 18.778], [5.027, 6.302, 18.831], [1.507, 2.776, 22.724], [9.0, 1.059, 18.552], [2.656, 4.526, 22.298], [9.156, 8.025, 20.709], [1.042, 9.726, 17.374], [0.068, 6.275, 21.199], [9.197, 9.781, 22.659], [2.48, 6.318, 18.877], [2.243, 1.011, 16.974], [4.876, 8.308, 16.895], [5.072, 9.722, 19.066], [0.784, 9.396, 15.242], [9.196, 2.78, 22.662], [6.755, 2.778, 22.716], [2.655, 1.026, 22.297], [6.436, 1.028, 20.898], [7.742, 6.288, 18.778], [7.902, 4.527, 22.29], [3.575, 4.566, 18.598], [1.507, 9.774, 22.722], [0.07, 2.777, 21.193], [9.159, 1.034, 20.706], [1.095, 2.817, 17.308], [3.614, 1.035, 18.578], [7.772, 9.865, 18.752], [1.205, 3.026, 15.239], [10.159, 4.583, 16.948], [2.656, 8.024, 22.299], [5.076, 1.003, 17.175], [0.996, 6.35, 17.38], [5.318, 6.278, 21.189], [6.432, 4.528, 20.899], [7.903, 8.027, 22.291], [5.388, 6.076, 15.209], [6.244, 2.823, 17.418], [3.908, 1.028, 20.712], [2.207, 4.65, 17.023], [6.756, 6.278, 22.715], [3.949, 9.78, 22.669], [8.784, 8.018, 18.606], [3.907, 8.032, 20.712], [3.625, 8.035, 18.545], [7.905, 1.028, 22.289], [1.184, 1.027, 20.908], [0.071, 9.775, 21.192], [10.284, 6.2, 19.041], [8.855, 4.568, 18.548], [10.292, 1.037, 16.996], [5.318, 2.777, 21.19], [7.384, 4.578, 17.036], [10.202, 8.044, 17.262], [10.309, 2.798, 18.985], [1.182, 4.528, 20.912], [1.509, 6.275, 22.73], [3.952, 6.278, 22.666], [10.311, 9.875, 19.051], [6.757, 9.778, 22.717], [7.355, 8.03, 16.99], [2.535, 9.776, 18.822], [9.153, 4.534, 20.707], [3.905, 4.532, 20.709], [9.197, 6.277, 22.67], [7.791, 2.738, 18.754], [1.184, 8.022, 20.91], [6.242, 9.783, 17.429], [5.318, 9.779, 21.193], [6.232, 6.276, 17.145], [7.6, 1.047, 16.757], [6.434, 8.029, 20.9], [5.025, 2.782, 19.086], [6.314, 2.687, 15.291], [10.304, 4.542, 14.377], [0.667, 1.02, 14.376], [8.916, 2.151, 14.564], [2.214, 7.996, 17.041], [4.224, 4.079, 14.635], [2.47, 1.126, 12.842], [4.829, 4.287, 17.024], [4.642, 7.972, 14.167]]}, "structure_after_r2SCAN": {"cell_angstrom": [10.5, 10.5, 28.0], "elements": "O O O O O Si Si O O O O O O O Si O O Si O O O Si Si Si Si O O Si O O O Si O Si O O O O O O O Si O O O Si O Si O O Si Si O O Si O Si O O Si Si O O O Si O Si O O Si O Si O O O O Hf Hf O Hf Hf O O O O O O O O Hf O O Hf Hf O Hf O Hf Hf O O O Hf O Hf Hf O Hf O Hf O O O O Hf O Hf Hf O Hf O Hf O Hf O O O O O O O O O O O O O O O Hf Hf Hf O O O O La La O O La O O La", "tags": "0001000011000001111000010111010011111001001001101011111011010011100111102112122122111112222121222111112112221121221212221112111222121122212121121111111111", "positions_angstrom": [[8.595, 2.858, 5.27], [7.49, 2.323, 7.581], [4.572, 2.184, 7.865], [2.427, 7.902, 13.725], [8.938, 7.068, 8.522], [7.246, 3.088, 6.172], [4.482, 1.883, 6.276], [7.182, 4.684, 6.454], [6.715, 1.436, 11.871], [3.617, 1.346, 9.83], [0.291, 10.341, 7.935], [3.583, 8.041, 5.818], [9.866, 8.601, 6.229], [5.073, 6.066, 6.383], [10.054, 2.414, 5.873], [10.032, 4.308, 11.689], [5.732, 2.96, 10.064], [4.297, 2.795, 9.333], [4.956, 3.425, 12.549], [5.875, 2.416, 5.592], [7.478, 7.368, 6.42], [3.532, 6.531, 6.422], [8.811, 2.454, 8.503], [5.516, 8.46, 11.054], [6.568, 6.095, 6.957], [8.745, 3.753, 9.442], [1.967, 10.274, 10.348], [1.179, 4.189, 11.339], [2.935, 6.519, 7.943], [7.496, 3.835, 11.849], [10.207, 0.818, 5.535], [3.209, 9.513, 6.406], [1.397, 2.643, 10.806], [9.907, 9.633, 11.79], [3.604, 4.281, 9.521], [0.155, 0.59, 11.843], [9.01, 1.148, 9.431], [2.65, 5.409, 5.609], [6.499, 6.269, 8.578], [5.927, 9.495, 12.305], [4.184, 0.282, 6.031], [2.167, 3.931, 6.15], [1.328, 5.331, 10.103], [8.343, 9.506, 8.047], [10.048, 2.59, 7.483], [7.65, 6.9, 9.548], [1.814, 4.563, 12.748], [9.527, 10.202, 8.945], [8.239, 5.987, 10.724], [0.786, 3.398, 5.446], [6.147, 2.939, 11.628], [1.713, 1.092, 11.355], [8.472, 9.979, 12.442], [4.564, 9.364, 10.098], [0.911, 8.167, 14.128], [2.064, 4.099, 7.784], [3.348, 10.203, 9.469], [9.789, 9.248, 10.227], [1.741, 9.798, 5.811], [8.619, 4.436, 10.885], [8.673, 8.107, 7.253], [3.147, 9.31, 8.008], [0.058, 8.49, 12.724], [4.825, 7.31, 11.879], [7.388, 1.806, 14.955], [3.262, 2.797, 5.745], [2.335, 5.307, 8.855], [6.915, 8.157, 10.256], [6.843, 0.382, 14.276], [7.022, 0.111, 12.678], [0.351, 6.826, 14.893], [0.245, 10.005, 6.345], [3.752, 3.012, 22.388], [2.348, 3.008, 18.53], [4.844, 6.526, 18.562], [1.311, 3.011, 22.449], [8.815, 1.291, 18.292], [2.46, 4.761, 22.023], [8.96, 8.26, 20.434], [0.877, 9.93, 17.156], [-0.128, 6.51, 20.924], [9.001, 10.016, 22.385], [2.304, 6.535, 18.64], [2.076, 1.223, 16.71], [4.716, 8.535, 16.638], [4.892, 9.958, 18.79], [0.717, 9.539, 15.016], [9.0, 3.015, 22.387], [6.559, 3.013, 22.442], [2.459, 1.26, 22.022], [6.24, 1.263, 20.624], [7.551, 6.526, 18.509], [7.706, 4.762, 22.016], [3.404, 4.788, 18.322], [1.31, 10.009, 22.447], [-0.127, 3.012, 20.918], [8.963, 1.269, 20.431], [0.92, 3.028, 17.092], [3.449, 1.258, 18.301], [7.586, 10.096, 18.506], [0.995, 3.219, 15.033], [9.971, 4.773, 16.71], [2.459, 8.259, 22.024], [4.91, 1.23, 16.898], [0.828, 6.563, 17.148], [5.122, 6.513, 20.914], [6.236, 4.763, 20.625], [7.707, 8.262, 22.016], [5.305, 6.348, 14.945], [6.059, 3.076, 17.136], [3.712, 1.263, 20.437], [2.014, 4.859, 16.789], [6.56, 6.513, 22.44], [3.753, 10.015, 22.394], [8.602, 8.251, 18.338], [3.711, 8.267, 20.437], [3.455, 8.253, 18.289], [7.709, 1.263, 22.014], [0.988, 1.262, 20.633], [-0.125, 10.01, 20.918], [10.082, 6.423, 18.776], [8.653, 4.796, 18.294], [10.129, 1.23, 16.742], [5.122, 3.012, 20.915], [7.212, 4.818, 16.762], [10.036, 8.274, 17.017], [10.115, 3.015, 18.727], [0.986, 4.763, 20.637], [1.312, 6.51, 22.455], [3.755, 6.513, 22.391], [10.118, 10.102, 18.794], [6.56, 10.013, 22.442], [7.197, 8.272, 16.717], [2.361, 10.001, 18.573], [8.957, 4.769, 20.432], [3.708, 4.767, 20.434], [9.001, 6.512, 22.396], [7.595, 2.976, 18.487], [0.988, 8.257, 20.636], [6.087, 10.026, 17.174], [5.121, 10.014, 20.919], [6.071, 6.516, 16.888], [7.45, 1.281, 16.544], [6.238, 8.264, 20.625], [4.838, 3.028, 18.801], [6.19, 2.892, 15.034], [10.059, 4.707, 14.259], [0.529, 1.184, 14.232], [8.774, 2.333, 14.347], [2.052, 8.201, 16.81], [4.027, 4.401, 14.267], [2.432, 1.13, 12.771], [4.641, 4.53, 16.72], [4.529, 8.281, 14.058]]}, "run_times": ["melt and quench of 2 cells with the learned potential PET-MAD, 64 runs (154 atoms): 1,943 to 4,357 s each on 4 vCPUs (AMD EPYC, Intel Xeon).", "r²SCAN relaxation, 128 runs (154 atoms): 103 to 865 s each on 16 vCPUs (AMD EPYC, Intel Xeon).", "HSE06 single point, 4 runs (154 atoms): 361 to 417 s each on 16 vCPUs (AMD EPYC)."]}